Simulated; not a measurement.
{"formula": "MoPd2Zn", "space_group": "P4/mmm", "property": "orbital make-up of the electronic states", "method": {"name": "r²SCAN, with Löwdin's projections of the states", "program": "our DFT code", "known_error": "In our tests on 61 crystals, our DFT code and VASP agreed within 0.05 eV on a centre and 1 point on a share nine times in ten, but another choice of orbitals often changes a share by 10 to 60% of itself, and typically moves a centre by 0.1 eV, or by 0.3 for an early metal's d and 0.7 for a metal's p."}, "notes": ["Our DFT code projects the states on free atoms' orbitals, made orthogonal by Löwdin's method, and our own script averages over energy, so counts and shares are approximate.", "A shell's centre is the mean energy of the middle 80% of its filled states, over all its element's atoms, and its marks are the means around their 10% and 90% points. Its count includes its share of the bonds, so a formally empty shell has one too.", "In our tests against measurement (in arXiv:1505.05245 and arXiv:2007.11150), r²SCAN put the d states of Zn and Cd 1.6 to 3.2 eV too high.", "Energies are from the Fermi level, and states are counted down to −12 eV, or −17 for Mo 4d and Zn 3d. A shell may have gaps between its marks, so its centre is a mean and needn't be a level. Weight in a distant band can pull a mark far out, and the centre too.", "Densities of states are of both spins, and are converged to about 5%, except beside narrow peaks and in dips. Those at the Fermi level are averaged over about 0.1 eV, so beside a steep edge they take in its tail.", "The rest of the states lies in shells that aren't named, such as most elements' outer s, or in no orbital, as between the atoms. Most metals' empty p shells aren't projected on, so their neighbours' counts and shares take in part of that weight."], "caution": "The crystal's structure or ground state is in some doubt; see the notes after the results.", "values": {"filled_shells": {"Mo 4d": {"electrons_per_atom": 5.2, "centre_eV": -2.6, "lower_mark_eV": -5.1, "upper_mark_eV": -0.6}, "Pd 4d": {"electrons_per_atom": 9.3, "centre_eV": -3.6, "lower_mark_eV": -5.4, "upper_mark_eV": -1.8}, "Zn 3d": {"electrons_per_atom": 10.0, "centre_eV": -7.56, "lower_mark_eV": -7.9, "upper_mark_eV": -6.6}}, "states_at_the_fermi_level_per_eV_per_atom": 0.38, "mean_states_per_eV_per_atom_in_ranges_from_the_fermi_level": {"−1.5 to 0 eV": 0.59, "−0.3 to 0 eV": 0.41, "0 to 0.3 eV": 0.46, "0 to 1.5 eV": 0.59}, "shares_at_the_fermi_level_percent": {"Mo 4d": 45, "Pd 4d": 36, "the rest": 18}, "states_at_the_fermi_level_per_eV_per_atom_of_its_element": {"Mo 4d": 0.69, "Pd 4d": 0.28, "Zn 3d": 0.007}}, "structure": {"cell": {"a": 2.772, "c": 7.522}, "sites": [["Mo", "1a", 0, 0, 0], ["Pd", "2h", 0.5, 0.5, 0.2644], ["Zn", "1b", 0, 0, 0.5]], "relaxed_in": "r²SCAN", "starting_structure": "a calculated one from the Alexandria database"}, "ground_state": {"method": "r²SCAN", "program": "our DFT code", "energy_above_hull_meV_per_atom": 96, "magnetic_order": "antiferromagnetic"}, "notes_on_the_results": {"notes": ["Within 1.5 eV of the Fermi level the density of states, per eV and atom and averaged over about 0.1 eV, is highest (0.86) at the lower end of that range. Within 1.5 eV of the Fermi level it is lowest (0.38) at +0.05 eV.", "The remaining notes are on the crystal's structure and ground state.", "Only some starts reach its moments, and DFT often gives such a metal moments that the real one lacks, so this one's may not be real."]}, "run_times": {"this_property": ["Our DFT code, r²SCAN single point with density of states (8 atoms, 9×9×9 k-mesh, 17×17×17 k-mesh for the density of states, spin-polarised): 23 s on 16 vCPUs (AMD EPYC)."]}}